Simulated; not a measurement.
{"formula": "CaGa2O4", "space_group": "Pna2_1", "property": "the electronic and static permittivities, Born charges and optical vibrations at Γ", "method": {"name": "the dielectric response, starting from the crystal as relaxed in LDA", "program": "our DFT code", "run_in": "LDA", "as_run": ["Our DFT code calculated the response to a field and the vibrations at Γ by perturbation theory in LDA, for the relaxed crystal."], "by_quantity": ["birefringence: LDA, of the electrons alone, at long wavelengths; in size", "refractive index: LDA, of the electrons alone, at long wavelengths"], "in_general": "Perturbation theory gives the electronic permittivity and, except in most magnets, the Born charges. Where it can't take the ground state's functional, another stands in. Harmonic vibrations give the ions' part. Against measurements, r²SCAN's electronic permittivity was typically 5% off (HSE06's 2%), at worst 31% high or 66% low, and the top frequency 3%. Across 120 crystals, r²SCAN's static permittivity was typically 4% off below 20, and 21% above. Our DFT code gives the electrons' response and force constants. A repeat uses VASP. Our own scripts take slopes where runs give only forces or Berry phases, impose symmetry and sum rules, find the modes, and apply Gonze and Lee's formulas."}, "notes": ["Our DFT code calculated the response to a field and the vibrations at Γ by perturbation theory in LDA, for the relaxed crystal."], "values": {"electronic_permittivity": 3.59, "static_permittivity": 12.7, "refractive_index": 1.894, "birefringence": 0.048, "lowest_optical_vibration_at_Γ_in_cm⁻¹": 53, "highest_vibration_at_Γ_without_the_longitudinal_shift_in_cm⁻¹": 763, "highest_vibration_at_Γ_with_the_longitudinal_shift_in_cm⁻¹": 789}, "structure": {"cell": {"a": 10.21, "b": 7.571, "c": 9.004}, "sites": [["Ca", "4a", 0.1163, -0.0003, 0], ["Ca", "4a", 0.1786, 0.4907, 0.0502], ["Ga", "4a", 0.0931, 0.6868, 0.6736], ["Ga", "4a", 0.1178, 0.2812, 0.6753], ["Ga", "4a", 0.1274, 0.6913, 0.3464], ["Ga", "4a", 0.1524, 0.2364, 0.3476], ["O", "4a", 0.0304, 0.4747, 0.6092], ["O", "4a", 0.0447, 0.2412, 0.8582], ["O", "4a", 0.0481, 0.1684, 0.1945], ["O", "4a", 0.093, 0.1275, 0.5182], ["O", "4a", 0.1767, 0.6591, 0.8491], ["O", "4a", 0.1986, 0.4694, 0.3189], ["O", "4a", 0.2077, 0.7425, 0.5243], ["O", "4a", 0.2019, 0.7956, 0.1792]], "relaxed_in": "LDA", "starting_structure": "a measured one from the Crystallography Open Database"}, "notes_on_the_results": {"notes": ["Electronic permittivity ε∞, with the ions held: 3.63 along a, 3.47 along b and 3.65 along c, with a mean of 3.59. Well below the gap and above the vibrations, the mean gives a refractive index of 1.894, and the birefringence is 0.048.", "Born charges in e, as means over directions, with their range over an element's sites: Ca +2.40 to +2.52, Ga +2.63 to +2.78, O −1.98 to −1.94.", "Static permittivity, with the ions free and the cell held: 11.8 along a, 13.8 along b and 12.4 along c, with a mean of 12.7. Of the 9.10 that the ions add to the mean, 1.31 comes from the vibration at 95 cm⁻¹ (kinetic energy 34% Ca, 34% O and 32% Ga). The lowest vibration that adds 0.1 or more is at 53 cm⁻¹ (54% Ga, 31% O and 15% Ca), and adds 0.45. The polar vibrations' mean frequency, weighted by what each adds and taken over inverse squares, is 122 cm⁻¹.", "Optical vibrations at Γ, without the longitudinal shift, run from 53 to 763 cm⁻¹, and number 165. The lowest one's kinetic energy is 54% Ga, 31% O and 15% Ca, and the highest one's 92% O. With the field that a long polar wave brings, the highest frequency in any direction is 789 cm⁻¹."]}, "run_times": {"this_calculation": ["Our DFT code, LDA DFPT Γ-point phonons, permittivity and Born charges with their ground state (56 atoms, 3×3×3 k-mesh, further k-points of its own for the field's response): 12 min on 16 vCPUs (Intel Xeon)."]}}